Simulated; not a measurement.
{"formula": "RaVSi2O7", "space_group": "I4/mmm", "property": "electric field gradients and quadrupole couplings", "method": {"name": "r²SCAN+U (U = 1 eV on V)", "program": "dft", "known_error": "In our tests on 74 crystals, none a known magnet or with a U, 83 quadrupole couplings lay typically 10% from the measured ones, but small ones can be far off, and in four salts with nearly degenerate d orbitals Fe's Mössbauer splittings were mostly 1.6 to 3 times too large."}, "notes": ["The gradients are for atoms at rest. Vzz is the tensor's principal value of largest size. A coupling is the size of eQVzz/h, for the isotope's tabulated quadrupole moment Q (Stone, IAEA, INDC(NDS)-0833, 2021). A site's number counts its element's sites in the structure's order.", "We haven't compared a gradient at Ra with measurement, so the known error doesn't cover it.", "The gradients are those of the magnetic state, whose order, uneven filling of the orbitals or slight distortion can give a site a gradient or an asymmetry that the structure's symmetry forbids. Where it makes a site's atoms differ, the largest is given. An NQR line leaves out the hyperfine field of that order, which would split it.", "The values leave out spin–orbit coupling.", "The remaining notes are on the crystal's structure and ground state.", "Nearly all the compounds of Ra from which the hull is built are copies of like elements' compounds, so a missing competing phase is likelier than usual.", "r²SCAN+U can choose the wrong magnetic order, or give one to a crystal that really has none.", "A U can give moments to a compound with one d electron that really has none, as it does the metal SrVO₃, and VO₂, whose ions really pair."], "caution": "The crystal's structure or ground state is in some doubt; see the notes after the results.", "values": {"sites": {"Ra": {"Vzz_1e21_V_per_m2": 5.51, "asymmetry": 0.0}, "V": {"Vzz_1e21_V_per_m2": 11.0, "asymmetry": 0.0, "Vzz_axis": "along c (towards a neighbouring O)", "isotope": "51V", "quadrupole_coupling_size_MHz": 13.9, "highest_NQR_line_MHz": 2.97}, "Si": {"Vzz_1e21_V_per_m2": -1.78, "asymmetry": 0.65}, "O1": {"Vzz_1e21_V_per_m2": -0.64, "asymmetry": 0.0, "isotope": "17O", "quadrupole_coupling_size_MHz": 0.395, "highest_NQR_line_MHz": 0.118}, "O2": {"Vzz_1e21_V_per_m2": 8.92, "asymmetry": 0.19, "isotope": "17O", "quadrupole_coupling_size_MHz": 5.52, "highest_NQR_line_MHz": 1.65}, "O3": {"Vzz_1e21_V_per_m2": 5.99, "asymmetry": 0.74, "isotope": "17O", "quadrupole_coupling_size_MHz": 3.71, "highest_NQR_line_MHz": 1.02}}}, "structure": {"cell": {"a": 7.107, "c": 11.582}, "sites": [["Ra", "4d", 0, 0.5, 0.25], ["V", "4e", 0, 0, 0.3421], ["Si", "8h", 0.2245, 0.2245, 0], ["O", "4e", 0, 0, 0.2034], ["O", "8i", 0.2694, 0, 0], ["O", "16m", 0.1889, 0.1889, 0.3829]], "relaxed_in": "r²SCAN+U (U = 1 eV on V)", "starting_structure": "a guess, made by putting other elements into another crystal's structure, with its cell estimated from like compounds, by learned potentials and a fit to DFT's volumes"}, "ground_state": {"method": "r²SCAN+U", "program": "dft", "energy_above_hull_meV_per_atom": 0, "magnetic_order": "antiferromagnetic"}, "notes_on_the_results": {"notes": ["By Löwdin's projections, V's d orbitals hold 3.27 electrons, and dxy + dx²−y² − (dxz + dyz)/2 − dz² is +0.34, with z along the axis of Vzz. These counts move charge from anions to cations, so they compare only between sites with like neighbours, and to about 0.03 electron. A positive imbalance makes Vzz more positive, but uneven p orbitals, which aren't counted, often outweigh it.", "The remaining notes are on the crystal's structure and ground state.", "The crystal's relaxation began in space group I4/m with 22 atoms in the primitive cell, and ended within 0.03 Å of the higher symmetry of space group I4/mmm.", "The electrons with a U may settle in several states, and this is the lowest that a search found in this cell."]}, "run_times": {"this_property": ["r²SCAN+U single point with electric field gradients (22 atoms, 128 k-points, spin-polarised): 40 s on 16 vCPUs (Intel Xeon).", "r²SCAN+U single point (22 atoms, 128 k-points, spin-polarised): 46 s on 16 vCPUs (Intel Xeon).", "Together these used 23 vCPU-minutes."]}}